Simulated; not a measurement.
{"formula": "CeSmN2", "space_group": "R-3m", "property": "electric field gradients and quadrupole couplings", "method": {"name": "r²SCAN", "program": "our DFT code", "known_error": "In our tests on 74 crystals, none a known magnet or with a U, 83 quadrupole couplings lay typically 10% from the measured ones, but small ones can be far off, and in four salts with nearly degenerate d orbitals Fe's Mössbauer splittings were mostly 1.6 to 3 times too large."}, "notes": ["The gradients are for atoms at rest. Vzz is the tensor's principal value of largest size. A coupling is the size of eQVzz/h, for the isotope's tabulated quadrupole moment Q (Stone, IAEA, INDC(NDS)-0833, 2021).", "Spin–orbit coupling is left out, which can move the gradients at and beside Ce. In our tests it moved some heavy elements' by next to nothing, and Bi's in Bi₂Se₃ by over half.", "The gradients are those of the magnetic state, whose order, uneven filling of the orbitals or slight distortion can give a site a gradient or an asymmetry that the structure's symmetry forbids. Where it makes a site's atoms differ, the largest is given. An NQR line leaves out the hyperfine field of that order, which would split it.", "In our tests on five metals of lanthanides with 4f in the core, each relaxed in both codes, our DFT code's and VASP's gradients at atoms other than the lanthanide and Pt differed by up to a quarter, and small ones and their asymmetries by more.", "Any hyperfine field from the 4f moments of Sm is left out.", "The remaining notes are on the crystal's structure and ground state.", "Sm is calculated as trivalent, with its 4f electrons held in the core, so their moment and levels are left out. Its PAW file is pslibrary's, regenerated with an added f projector that was set by agreement with VASP.", "r²SCAN leaves the 4f electron of trivalent Ce at the Fermi level, which can make an insulator a metal. A partly filled 4f shell has several states in r²SCAN, and a calculation can end in one that is up to 0.1 eV per atom above the lowest.", "r²SCAN can give a metal moments that are too large, or that the real one lacks, and can choose the wrong order."], "caution": "The crystal's structure or ground state is in some doubt; see the notes after the results.", "structure": {"cell": {"a": 3.577, "c": 17.537}, "sites": [["Ce", "3a", 0, 0, 0], ["Sm", "3b", 0, 0, 0.5], ["N", "6c", 0, 0, 0.2516]], "relaxed_in": "r²SCAN", "starting_structure": "a calculated one from the Alexandria database"}, "values": {"sites": {"Ce": {"Vzz_1e21_V_per_m2": null}, "Sm": {"Vzz_1e21_V_per_m2": null}, "N": {"Vzz_1e21_V_per_m2": 0.16, "asymmetry": 0.0, "Vzz_axis": "along c", "isotope": "14N", "quadrupole_coupling_size_MHz": 0.079, "highest_NQR_line_MHz": 0.059}}}, "ground_state": {"method": "r²SCAN", "program": "our DFT code", "energy_above_hull_meV_per_atom": 0, "magnetic_order_without_the_4f_moments_of_Sm": "antiferromagnetic", "kind_of_order_is_decided_in_this_method": false}, "notes_on_the_results": {"notes": ["In 10²¹ V/m², Vzz comes out as +1.75 (asymmetry 0.00) at Ce. That isn't given as a value, since the f shell may be partly filled, and this calculation can't be relied on for which of its orbitals are filled.", "In 10²¹ V/m², Vzz comes out as −1.56 (asymmetry 0.00) at Sm. That isn't given as a value, since the 4f electrons are frozen as a round shell, which leaves out their own gradient.", "By Löwdin's projections, N's p orbital along the axis of Vzz holds 1.38 electrons, and the two across it 1.38 each on average. These counts move charge from anions to cations, so they compare only between sites with like neighbours, and to about 0.03 electron. In our tests an imbalance of under 0.2 electron followed the gradient poorly.", "The remaining notes are on the crystal's structure and ground state.", "The magnetic order is undecided, since the lowest states are too close to rank with confidence."]}, "run_times": {"this_property": ["Our DFT code, r²SCAN single point with electric field gradients, 2 runs (8 atoms, spin-polarised): 62 s (1,568 k-points) and 93 s (3,456 k-points) on 16 vCPUs (Intel Xeon).", "Our DFT code, r²SCAN single point (8 atoms, 2,000 k-points, spin-polarised): 1.8 min on 16 vCPUs (Intel Xeon).", "Together these used 70 vCPU-minutes."]}}